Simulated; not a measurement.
{"formula": "Mg2RuO4", "space_group": "P4_122", "property": "altermagnetism and spin splitting", "method": {"name": "r²SCAN", "program": "dft", "known_error": "Its classing of a given order agreed with a second analysis for all 137 antiferromagnets in our tests, so it is as sure as the calculated order and structure."}, "notes": ["The remaining notes are on the crystal's structure and ground state.", "r²SCAN can choose the wrong magnetic order, or give one to a crystal that really has none."], "caution": "The crystal's structure or ground state is in some doubt; see the notes after the results.", "structure": {"cell": {"a": 6.006, "c": 8.396}, "sites": [["Mg", "4a", 0, 0.2555, 0], ["Mg", "4c", 0.2374, 0.2374, 0.375], ["Ru", "4b", 0.5, 0.2623, 0], ["O", "8d", 0.0352, 0.2616, 0.7546], ["O", "8d", 0.2539, 0.4932, 0.993]], "relaxed_in": "r²SCAN", "starting_structure": "a calculated one from the Alexandria database"}, "values": {"is_altermagnet": false, "largest_spin_moment_within_a_sphere_μB": 1.22, "best_other_order_less_best_altermagnet_meV_per_magnetic_atom": -123}, "ground_state": {"method": "r²SCAN", "program": "dft", "energy_above_hull_meV_per_atom": 35, "magnetic_order": "antiferromagnetic"}, "notes_on_the_results": {"notes": ["In the calculated order, spins are parallel out to 5.08 Å, and opposed in all of the Ru–Ru pairs at 5.24 Å and in all at 6.01 Å. The real crystal's pattern can be another.", "It isn't an altermagnet, since a translation takes one spin's atoms to the other's, which makes the two spins' bands the same at every k-point. Of the orders that were searched, the best altermagnet lies 123 meV per Ru higher. That compares the best order of each sort on the structure and k-points of the search's rougher runs, and so leaves out what each gains by relaxing.", "The remaining notes are on the crystal's structure and ground state.", "Without a U, the gap in r²SCAN of a compound with moments on an open d shell can be several times too narrow.", "The ground state leaves out spin–orbit coupling, which is strong on Ru, and can change or remove the moments, and with them the order and any gap."]}}